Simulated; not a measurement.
{"film": "amorphous In–Ga–Zn oxide (In:Ga:Zn = 1:3:6)", "defect": "one added H", "method": "Plane-wave PAW DFT in VASP 6.6.1, with the potentials In_d, Ga_d_GW, Zn, O and H, at 450 eV, in a periodic amorphous cell of about 72 metal atoms, made self-consistent at the one k-point (¼, ¼, ¼). Each run begins with a rough one in PBEsol, which in a charged cell gives a BRMIX warning, as it starts from neutral atoms. Every run is a single point at a structure that r²SCAN relaxed in our DFT code, in a cell that a learned potential had quenched. A defect's structure is a minimum from a search about one site. It needn't be the lowest there, nor its charge the stable one. The cell has one defect for about 100 O, and a uniform background cancels any charge. Its O are matched to the perfect film's by the least movement, which also names any vacant site, and a distance from the defect is from the nearest of that site and its H. r²SCAN and LAK are meta-GGAs, and HSE06 is a screened hybrid. A quadrupole coupling, as NMR sees it, is C_Q = eQV_zz/h, where V_zz is the largest principal value in size of the electric field gradient at the nucleus, with the atoms at rest and no spin. η is that tensor's asymmetry, from 0 to 1, and near 1 the sign of C_Q means little. Q is 2.85783 for ²H, −25.58 for ¹⁷O, 772 for ¹¹⁵In, 107 for ⁷¹Ga and 122 for ⁶⁷Zn, in mb (Pyykkö, Mol. Phys. 116, 1328, 2018), the last good to 8%. The cores are frozen, so their polarisation is left out. The atoms described are any H, any hydroxyl's O, the nearest metal to any H on metal and, where electrons are trapped, the nearby metal or pair of metals whose spheres gain most s electrons in r²SCAN. Beside an H, those must also match the metals that hold the electrons in our DFT code. If that leaves no O or no metal, the most changed one is added, which is that within 4 Å whose 1s level the defect moves most, up or down. In, Ga and Zn count as bonded to O within 2.65, 2.35 and 2.5 Å, and to H within 2.45, 2.2 and 2.25, and H to O within 1.3.", "film's_making": "The film is modelled by 8 cubic, periodic and stoichiometric cells of 154 atoms, with no surface and no hydrogen of their own. A learned potential cooled each from a melt, at 10 K/ps from 1,900 to 700 K, at no pressure. r²SCAN relaxed the cells to zero pressure, though a cube keeps a shear stress of about 1 GPa, and aged them: it put a vacancy (neutral, and +2) or a proton at each O, or a hydride beside each metal atom, relaxed, undid that and relaxed again, and kept any form that was over 0.04 eV lower with no O–O or metal–metal bond. A wider search can still find lower ones. A sputtered or ALD film isn't made so, and its structure may differ.", "known_errors": "Against PySCF's r²SCAN with all electrons in 11 small molecules, the gradients at In, Ga and Zn were on average 10 to 12% too small with the usual potentials, and 2 to 4% with semicore ones, which free the next s and p shells. With either they were about 4% too small at O, and 3% too large at H. In four cells of amorphous InGaZnO₄, semicore potentials raised In's by 10%, Ga's by 9% and Zn's by 4%. No value here is corrected for that. In five defects' cells with the usual potentials, a cutoff of 600 eV or four k-points moved an element's in r²SCAN by under 1% on average. No larger cell was tried, and no second code has repeated a film.", "lab_check": "Against seven measured couplings of Zn, Ga and O in crystalline oxides and hydroxides, r²SCAN's median miss was 20%, which misses our bar of 15%, LAK's 20% and HSE06's 18%. r²SCAN's were 20 to 26% too small at three Ga, 43% at the one Zn, and up to 17% too large at three O. With semicore potentials, which we tried afterwards, its median miss was 18%. We found none at In or H, or in a film.", "series": "Quadrupole couplings: added H atoms in amorphous In–Ga–Zn oxide (In:Ga:Zn = 1:3:6)", "cell": {"name": "cell 7, site 73", "atoms_with_no_defect": "In7 Ga21 Zn42 O84", "side_Å": 12.59, "film's_density_g/cm³": 5.44}, "charge": "−1", "hydrogen_is": "a hydroxyl", "atoms_within_4_Å_of_the_defect_or_described_below,_by_their_numbers_in_this_cell,_xyz_in_Å": "H 154: 0.00 0.00 0.00; O 87: 0.58 0.33 -0.73; O 111: -1.34 -0.41 0.94; Zn 64: -0.76 -1.81 -1.33; O 73: 0.71 -2.33 -0.20; Zn 56: 2.15 -0.80 -0.86; Ga 19: -2.12 1.26 0.91; In 5: 1.09 2.41 -0.30; O 96: -1.74 -0.32 -2.13; O 103: -0.87 2.58 0.62; Ga 14: -0.27 0.63 -2.87; Ga 18: -1.26 -1.46 2.41; Zn 38: 1.52 -2.27 1.54; O 139: 2.85 -0.76 1.10; O 134: 0.50 2.24 -2.43; O 126: 0.55 -1.05 -3.24; O 118: 0.44 -1.90 3.08; O 143: -3.41 1.51 -0.41; Ga 12: -3.33 0.52 -1.93; Zn 31: 2.84 2.86 1.56", "about_this_form": ["Its H is bonded as at charge +1, and metals nearby trap the two further electrons. Except in Ga-rich films with no In, such forms nearly always lie over their site's form at +1 in HSE06, even with the Fermi level at the conduction edge.", "The film doesn't go back once this defect is undone, so its changes include a lasting rearrangement."], "nuclei": [{"nucleus": "²H of atom 154", "is": "a hydroxyl's H", "neighbours_(and_how_many_O_each_metal_has)": "nearest O at 0.988 and 1.68 Å; its O has Zn at 1.94 Å (5 O), In at 2.19 Å (4 O), Ga at 2.32 Å (5 O)", "C_Q_MHz": {"r²SCAN": 0.215, "LAK": 0.213, "HSE06": 0.216}, "η": {"r²SCAN": 0.04, "LAK": 0.05, "HSE06": 0.04}}, {"nucleus": "¹⁷O of atom 87", "is": "a hydroxyl's O", "neighbours_(and_how_many_O_each_metal_has)": "Zn at 1.94 Å (5 O), In at 2.19 Å (4 O), Ga at 2.32 Å (5 O); H at 0.988 Å", "from_the_defect_Å": 0.99, "in_the_perfect_film": "Zn at 1.92 Å (4 O), Zn at 1.94 Å (4 O), In at 2.02 Å (4 O)", "moved_from_there_Å": 2.2, "in_the_perfect_film_in_r²SCAN": {"C_Q_MHz": 5.52, "η": 0.36}, "C_Q_MHz": {"r²SCAN": -4.98, "LAK": -5.27, "HSE06": -5.03}, "η": {"r²SCAN": 0.16, "LAK": 0.12, "HSE06": 0.18}}, {"nucleus": "¹¹⁵In of atom 5", "is": "a metal with a share of the trapped electrons", "neighbours": "O at 2.18, 2.19, 2.22 and 2.41 Å; nearest metal Zn at 2.59 Å", "from_the_defect_Å": 2.67, "in_the_perfect_film": "O at 2.02, 2.06, 2.06 and 2.09 Å; nearest metal Ga at 3.18 Å", "moved_from_there_Å": 0.69, "s_electrons_gained_in_r²SCAN": 0.15, "in_the_perfect_film_in_r²SCAN": {"C_Q_MHz": -132, "η": 0.62}, "C_Q_MHz": {"r²SCAN": -376, "LAK": -381, "HSE06": -399}, "η": {"r²SCAN": 0.29, "LAK": 0.28, "HSE06": 0.29}}, {"nucleus": "⁶⁷Zn of atom 31", "is": "a metal with a share of the trapped electrons", "neighbours": "O at 1.97, 2.08 and 2.12 Å; nearest metal In at 2.59 Å", "from_the_defect_Å": 4.32, "in_the_perfect_film": "O at 1.92, 1.94, 2.05 and 2.05 Å; nearest metal Ga at 2.87 Å", "moved_from_there_Å": 0.2, "s_electrons_gained_in_r²SCAN": 0.08, "in_the_perfect_film_in_r²SCAN": {"C_Q_MHz": 20.9, "η": 0.94}, "C_Q_MHz": {"r²SCAN": 24.8, "LAK": 25.4, "HSE06": 25.6}, "η": {"r²SCAN": 0.54, "LAK": 0.54, "HSE06": 0.57}}], "other_atoms_within_4_Å": {"columns": "the atom (and its neighbours), its distance from the defect in Å, C_Q in MHz in the perfect film in r²SCAN, the same here in r²SCAN, LAK and HSE06, and η here in r²SCAN", "rows": ["O 111 (Ga2, was Ga2Zn) 1.68 5.60 -4.82 -4.52 -5.06 0.71", "Zn 64 (4 O) 2.37 23.8 37.9 38.7 38.3 0.56", "O 73 (Zn4) 2.45 1.97 -3.32 -3.11 -3.39 0.93", "Zn 56 (5 O, was 4 O) 2.45 24.9 23.3 23.7 23.4 0.72", "Ga 19 (4 O) 2.63 -7.4 -6.3 -6.1 -6.3 0.57", "O 96 (Ga2Zn) 2.77 5.18 5.39 5.07 5.58 0.26", "O 103 (InGa2) 2.80 5.71 5.14 4.70 5.38 0.23", "Ga 14 (5 O, was 4 O) 2.96 10.8 -20.8 -20.9 -21.7 0.52", "Ga 18 (4 O) 3.08 16.8 16.4 16.3 17.0 0.92", "Zn 38 (4 O) 3.13 19.7 17.5 18.0 18.1 0.79", "O 139 (GaZn3) 3.15 -3.21 -3.24 -3.02 -3.38 0.32", "O 134 (InGaZn) 3.34 5.41 4.54 4.15 4.75 0.83", "O 126 (GaZn3, was GaZn2) 3.46 3.16 -2.52 -2.48 -2.54 0.95", "O 118 (GaZn3) 3.65 2.45 2.64 2.48 2.74 0.23", "O 143 (Ga2Zn) 3.75 5.14 5.31 4.95 5.49 0.56", "Ga 12 (4 O) 3.88 12.0 13.2 13.1 13.8 0.25"]}, "run_times": ["r²SCAN ground state, with core levels and field gradients, in VASP, 2 runs (154 to 155 atoms): 504 to 639 s each on 16 vCPUs (AMD EPYC, Intel Xeon).", "LAK ground state, with core levels and field gradients, in VASP (155 atoms): 743 s on 16 vCPUs (AMD EPYC).", "HSE06 ground state, with core levels and field gradients, in VASP (155 atoms): 3,096 s on 16 vCPUs (AMD EPYC)."]}